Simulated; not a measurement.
{"formula": "K2ZnSn2Se6", "space_group": "P4/ncc", "property": "relaxed structure and ground state", "method": {"name": "r²SCAN+D3", "program": "dft", "in_general": "The crystal is relaxed with density functional theory in a plane-wave PAW code, using r²SCAN+D3, with spin. That is r²SCAN, a meta-GGA functional, with the D3(BJ) correction for dispersion forces. DFT starts from a learned potential's guess (PET-MAD or PET-OMat) where that lies near the starting structure, and from the starting structure too where the guess goes far. A few collinear magnetic orders are tried wherever a moment survives, and the relaxation keeps the starting symmetry unless such an order lowers it. All this is at 0 K, for perfectly ordered crystals, without zero-point energy, spin–orbit coupling or a Hubbard U. D3 adds an attraction between pairs of atoms, whose strength goes by their elements and their numbers of neighbours. It is used with Becke–Johnson damping and without its three-body term. D4 has one, but its pair terms differ too, since they depend on charges and have other fitted numbers. In the binding between layers, chains or molecules, that difference outweighed the triples in about half of 38 crystals that we compared. For some elements the pairs' strength can change abruptly with the number of neighbours, which put steps of up to 75 meV per atom in the energies of their measured crystals as we scaled the cells. Such steps turned up with Cr, Mn, Fe, Co, Ni, Ge, Mo, Tc, Ru, Pd, In, Sn, W, Re, Tl and Pb, though seldom with some of them."}, "notes": ["The dispersion term of r²SCAN+D3 can change abruptly with an atom's number of neighbours. As we scaled measured crystals' cells, this put steps of up to 6 meV per atom in the energies of some with Sn. We didn't check this crystal or its elements' references for such a step. One could make its cell and energy wrong."], "structure": {"origin_choice": 2, "cell": {"a": 8.15, "c": 19.58}, "sites": [["K", "4c", 0.25, 0.25, 0.0245], ["K", "4c", 0.25, 0.25, 0.3238], ["Zn", "4b", 0.75, 0.25, 0], ["Sn", "8e", 0.75, 0.25, 0.1613], ["Se", "8f", 0.0841, 0.9159, 0.25], ["Se", "16g", 0.0705, 0.5926, 0.0806]], "relaxed_in": "r²SCAN+D3", "starting_structure": "a measured one from the Crystallography Open Database", "before_relaxation": {"space_group": "P4/ncc", "origin_choice": 2, "cell": {"a": 8.151, "c": 19.57}, "sites": [["K", "4c", 0.25, 0.25, 0.0252], ["K", "4c", 0.25, 0.25, 0.3234], ["Zn", "4b", 0.75, 0.25, 0], ["Sn", "8e", 0.75, 0.25, 0.1617], ["Se", "8f", 0.0853, 0.9147, 0.25], ["Se", "16g", 0.0711, 0.5924, 0.0815]]}}, "values": {"volume_Å3_per_atom": 29.56, "density_g_per_cm3": 4.37, "formation_energy_eV_per_atom": -0.867, "band_gap_eV": 1.91, "least_direct_gap_eV": 1.96, "magnetic_order": "none"}, "measured": ["Measured at an unlisted temperature: a = 8.151 Å and c = 19.570 Å (Zhou et al., Dalton Transactions, 2016; COD 7038846). The relaxed volume is the same. In the measured cell, the relaxed fractional coordinates put every atom within 0.02 Å of its measured place."], "notes_on_the_results": {"notes": ["Relaxed K₂ZnSn₂Se₆: space group P4/ncc, 44 atoms in the primitive cell, 29.56 Å³ per atom, 4.37 g/cm³", "Neighbours: K1 has 8 Se (4 at 3.34 and 4 at 3.56 Å). K2 has 8 Se (4 at 3.37 and 4 at 3.46 Å). Zn has 4 Se at 2.51 Å [ZnSe₄ tetrahedron, angles 102 to 113°]. Sn has 4 Se (2 at 2.51 and 2 at 2.58 Å) [SnSe₄ tetrahedron, angles 96 to 117°]. Se1 has 2 Sn at 2.58 Å (84° apart) and 2 K at 3.37 Å. Se2 has 1 Zn at 2.51 Å, 1 Sn at 2.51 Å (Zn–Se–Sn 78°) and 3 K (1 at 3.34, 1 at 3.46 and 1 at 3.56 Å). The shortest Zn–Sn distance is 3.16 Å, Sn–Sn 3.47 Å and K–K 3.93 Å.", "Formation energy: −0.867 eV per atom, from bcc K (space group Im-3m), hcp Zn (space group P6_3/mmc), grey Sn (space group Fd-3m) and trigonal Se (space group P3_121).", "Magnetism: no moments survive from a start with parallel spins.", "Band gap (r²SCAN+D3): 1.91 eV, indirect, from a point near k = (0.23, 0.23, 0) to Γ. At their nearest, the two edges' k-points lie 0.25 Å⁻¹ apart. The least direct gap is 1.96 eV, at Γ. Here k is in the reciprocal axes of the conventional cell."]}, "run_times": {"this_calculation": ["The learned potential PET-MAD, first guess at the structure, which DFT may not use (44 atoms): 12 s on 4 vCPUs (Intel Xeon).", "r²SCAN+D3 single point, 2 runs (44 atoms): 31 s (32 k-points) and 35 s (8 k-points, spin-polarised) on 16 vCPUs (Intel Xeon).", "r²SCAN+D3 relaxation (44 atoms, 8 k-points, 6 steps): 48 s on 16 vCPUs (AMD EPYC).", "r²SCAN+D3 single point with band energies, 2 runs (44 atoms, 8 k-points): 45 s (bands at 47 k-points) and 55 s (bands at 34 k-points) on 16 vCPUs.", "s-dftd3, D3 dispersion energies at several volumes (44 atoms): 1 s on 4 vCPUs (AMD EPYC).", "Together these used 58 vCPU-minutes."]}}